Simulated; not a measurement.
{"formula": "LaPt4Sn12", "space_group": "Im-3", "property": "relaxed structure and formation energy", "method": {"name": "r²SCAN", "program": "dft", "known_error": "On alloys and other crystals with few anions or none in our tests, it missed measured formation enthalpies by 0.05 eV per atom and volumes by 1.5% on average. Its competing phases and elements may have used any of our builds. Put on one zero, their energies agreed within 0.13 meV per atom in nine of ten, but about one magnetic run in fifty ended in another state."}, "notes": ["A learned potential took the relaxation's first steps, and DFT finished it. No distortion of lower symmetry was looked for, except any that an order of spins or orbitals brings, so the crystal may be unstable against one.", "The values with spin–orbit coupling rest on a further run, with no atom moved. All the others leave it out.", "The hull is built from a list of measured and predicted phases of these elements, in the same method. Most of those were relaxed by a learned potential and then loosely by DFT, which in a few left the potential's cell as it was.", "In our tests the cohesive energies of 22 transition metals missed by 0.4 eV per atom on average, and a compound carries its elements' errors in proportion.", "The states at the Fermi level are averaged over about 0.1 eV.", "The formation energy is relative to double hcp La, fcc Pt and grey Sn.", "Our list of phases has no other structure of this formula, so none was compared.", "r²SCAN puts grey tin, the reference for Sn, about 0.1 eV per atom too far below white tin, the metal (against the real difference in Mehl et al., arXiv:2010.07168). So a metal's formation energy can be about 0.1 eV too high for each Sn atom, as our fit to measured intermetallics also finds, with a wide scatter. That changes its energy above the hull only where elemental Sn is a competing phase."], "values": {"formation_energy_eV_per_atom": -0.452, "energy_above_hull_meV_per_atom": 8, "cohesive_energy_eV_per_atom": 4.32, "band_gap_eV": 0.0, "states_at_fermi_level_per_eV_per_atom": 0.51, "unenhanced_sommerfeld_coefficient_mJ_per_K2_per_mol_of_atoms": 1.19, "density_g_per_cm3": 9.21, "volume_Å3_per_atom": 24.85, "magnetic_order": "none", "formation_energy_with_spin_orbit_eV_per_atom": -0.442, "band_gap_with_spin_orbit_eV": 0.0, "states_at_fermi_level_with_spin_orbit_per_eV_per_atom": 0.51, "dimensions_of_bonding": 3, "is_polar": false, "nearest_neighbours_Å": {"Pt–Sn": 2.67, "La–Sn": 3.59}, "neighbours": {"La": "12 Sn at 3.59 Å", "Pt": "6 Sn at 2.67 Å [octahedron, angles 83 to 97°]", "Sn": "2 Pt at 2.67 Å, 2 Sn at 2.93 and 2.99 Å and 1 La at 3.59 Å [4 more Sn at 3.55 Å]"}, "lowest_mixture_of_other_formulas": [{"formula": "La4Pt12Sn25", "space_group": "Im-3", "share_of_atoms": 0.603, "formation_energy_eV_per_atom": -0.635, "structure_is_by_analogy": true}, {"formula": "Sn", "share_of_atoms": 0.221}, {"formula": "PtSn2", "space_group": "Fm-3m", "share_of_atoms": 0.176, "formation_energy_eV_per_atom": -0.438, "structure_is_from": "the Materials Project"}], "energy_above_that_mixture_meV_per_atom": 8}, "structure": {"cell": {"a": 9.454}, "sites": [["La", "2a", 0, 0, 0], ["Pt", "8c", 0.25, 0.25, 0.25], ["Sn", "24g", 0, 0.1583, 0.3449]], "relaxed_in": "r²SCAN", "before_relaxation": {"source": "a calculated one from the Alexandria database", "space_group": "Im-3", "cell": {"a": 9.52}, "sites": [["La", "2a", 0, 0, 0], ["Pt", "8c", 0.25, 0.25, 0.25], ["Sn", "24g", 0, 0.1583, 0.3442]]}}, "notes_on_the_results": {"notes": ["The relaxed crystal is itself among the listed phases, one built by analogy with a form of LaPt₄Ge₁₂.", "No moments survive from a start with parallel spins."]}, "run_times": {"relaxation_and_ground_state": ["The learned potential PET-MAD, first guess at the structure, which DFT may not use (17 atoms): 9 s on 4 vCPUs (AMD EPYC).", "r²SCAN single point, 3 runs (17 atoms): from 8 s (5×5×5 k-mesh, light settings) to 17 s (6×6×6 k-mesh) on 4 vCPUs (Intel Xeon), summing to 38 s.", "r²SCAN single point (17 atoms, 5×5×5 k-mesh, spin-polarised, light settings): 9 s on 16 vCPUs (AMD EPYC).", "r²SCAN relaxation (17 atoms, 5×5×5 k-mesh, 4 steps): 16 s on 16 vCPUs (AMD EPYC).", "r²SCAN single point with band energies (17 atoms, 5×5×5 k-mesh, bands at 35 k-points): 13 s on 16 vCPUs (Intel Xeon).", "r²SCAN single point with density of states (17 atoms, 4×4×4 k-mesh, 8×8×8 k-mesh for the density of states): 7 s on 16 vCPUs (AMD EPYC).", "r²SCAN+SOC single point with density of states (17 atoms, 4×4×4 k-mesh, 8×8×8 k-mesh for the density of states): 29 s on 16 vCPUs (AMD EPYC).", "Together these used 23 vCPU-minutes."]}}